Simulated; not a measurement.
{"formula": "Ni5O8", "space_group": "C2/m", "property": "dielectric response", "method": {"name": "PBEsol+U (U = 6.2 eV on Ni) perturbation theory, at 0 K, in its magnetic order", "program": "dft", "known_error": "In our tests of PBEsol on magnetic insulators, nearly all with a U, the electronic permittivity was typically 17% above the measured one (17 crystals, whose mean errors ran from 5 to 40%), and the static one typically 15% off, mostly too high, and at worst by about 43% (19, many measured at room temperature)."}, "notes": ["The indices and the reflectance, at normal incidence, hold well below the gap and above the vibrations, and the polarisability is by Clausius and Mossotti's relation. A single permittivity is a mean over directions, and the single index and the reflectance follow from the mean electronic permittivity. The principal indices are listed lowest first, and the birefringence is their spread.", "Tensors have x along a and y in the plane of a and b, and a Born tensor is that of the atom at its site's listed position, with a row for each direction of the field. An element's sites are numbered in the structure's order.", "The listed frequencies are harmonic, at Γ and transverse, with each degenerate set given once. Stability away from Γ wasn't calculated.", "The remaining notes are on the crystal's structure and ground state.", "In our tests on oxides of divalent Mn or Ni, the gap in r²SCAN with a U was mostly too narrow, by up to 1.8 eV.", "r²SCAN+U can choose the wrong magnetic order, or give one to a crystal that really has none."], "caution": "Some of these results are doubtful; see the notes after them.", "values": {"static_permittivity": 13.5, "electronic_permittivity": 10.5, "ionic_permittivity": 2.96, "refractive_index": 3.24, "principal_refractive_indices": [2.893, 3.382, 3.421], "birefringence": 0.528, "reflectance_below_the_gap": 0.279, "electronic_polarisability_Å3_per_formula_unit": 22.5, "static_permittivity_tensor": [[11.5, 0, 0.6], [0, 14.3, 0], [0.6, 0, 14.7]], "electronic_permittivity_tensor": [[8.4, 0, 0.31], [0, 11.4, 0], [0.31, 0, 11.7]], "born_charges_e": [{"site": "Ni1", "mean": 2.07, "tensor": [[1.25, 0, -1.2], [0, 1.91, 0], [-1.38, 0, 3.05]]}, {"site": "Ni2", "mean": 2.46, "tensor": [[0.46, 0, 0.36], [0, 3.72, 0], [0.32, 0, 3.2]]}, {"site": "Ni3", "mean": 2.15, "tensor": [[2.93, 0, 0.39], [0, 1.76, 0], [0.39, 0, 1.78]]}, {"site": "O1", "mean": -1.46, "tensor": [[-0.39, 0, 0.45], [0, -2.25, 0], [0.23, 0, -1.75]]}, {"site": "O2", "mean": -1.25, "tensor": [[-0.75, 0, 0.42], [0, -2.1, 0], [0.71, 0, -0.91]]}, {"site": "O3", "mean": -1.47, "tensor": [[-1.43, -0.24, -0.51], [-0.61, -1.04, 0.17], [-0.48, 0.48, -1.92]]}], "infrared_active_frequencies_cm-1": [203, 207, 235, 279, 312, 354, 418, 419, 469, 526, 527, 572, 582, 602, 625, 633, 643, 681], "permittivity_that_each_adds": [0.27, 0.14, 0.28, 0.35, 0.04, 0.01, 0.01, 0.05, 0.11, 0.0, 0.05, 0.08, 0.47, 0.1, 0.51, 0.16, 0.24, 0.07], "other_optical_frequencies_cm-1": [181, 199, 225, 277, 318, 323, 373, 408, 454, 483, 520, 531, 559, 576, 581, 613, 644, 668], "highest_polar_longitudinal_frequency_cm-1": 694}, "structure": {"cell": {"a": 9.287, "b": 5.593, "c": 4.774, "beta": 97.24}, "sites": [["Ni", "2a", 0, 0, 0], ["Ni", "4h", 0, 0.252, 0.5], ["Ni", "4i", 0.2908, 0, 0.9367], ["O", "4i", 0.1034, 0, 0.354], ["O", "4i", 0.3897, 0, 0.6069], ["O", "8j", 0.1165, 0.2285, 0.8511]], "relaxed_in": "r²SCAN+U (U = 2.4 eV on Ni)", "starting_structure": "a guess, made by putting other elements into another crystal's structure, and relaxing or resizing it with learned potentials"}, "ground_state": {"method": "r²SCAN+U", "program": "dft", "energy_above_hull_meV_per_atom": 83, "magnetic_order": "antiferromagnetic"}, "notes_on_the_results": {"notes": ["Perturbation theory here doesn't take r²SCAN+U with spin, so the crystal was relaxed again in PBEsol+U, with a U of 6.2 eV on Ni. These results are for that crystal, and the structure that is given is the one from which it began. The new cell is 0.6% larger, and its gap on the k-mesh is 1.12 eV.", "Of the 2.96 that the ions add to the mean permittivity, 0.51 comes from the vibration at 625 cm⁻¹ (kinetic energy 72% O and 28% Ni), 0.47 from that at 582 cm⁻¹ (79% O and 21% Ni) and 0.35 from that at 279 cm⁻¹ (73% Ni and 27% O). The lowest vibration that adds 0.1 or more is at 203 cm⁻¹ (77% Ni and 23% O), and adds 0.27. The polar vibrations' mean frequency, weighted by what each adds and taken over inverse squares, is 341 cm⁻¹.", "The lowest optical vibration's kinetic energy is 89% Ni and 11% O, and the highest one's 72% O and 28% Ni.", "With so narrow a gap the electronic permittivity can be far off.", "The structure's symmetry forbids piezoelectricity."]}, "run_times": {"this_property": ["PBEsol+U single point (13 atoms, 80 k-points, spin-polarised): 38 s on 4 vCPUs (AMD EPYC).", "PBEsol+U single point (13 atoms, 336 k-points, spin-polarised): 27 s on 16 vCPUs (AMD EPYC).", "PBEsol+U relaxation (13 atoms, 80 k-points, spin-polarised, 7 steps): 2.8 min on 16 vCPUs (AMD EPYC).", "PBEsol+U single point with band energies, 3 runs (13 atoms, 336 k-points, spin-polarised): from 33 s (bands at 144 k-points) to 53 s (bands at 72 k-points) on 16 vCPUs (AMD EPYC), summing to 2.1 min.", "PBEsol+U DFPT Γ-point phonons, permittivity and Born charges with their ground state (13 atoms, 216 k-points, 1,024-point k-mesh for the field's response in a reduced basis, spin-polarised): 58 min on 16 vCPUs (Intel Xeon).", "Together these used 17 vCPU-hours."]}}